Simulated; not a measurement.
{"formula": "Zr2TaZn", "space_group": "Pmmm", "property": "relaxed structure and formation energy", "method": {"name": "r²SCAN", "program": "dft", "known_error": "On alloys and other crystals with few anions or none in our tests, it missed measured formation enthalpies by 0.05 eV per atom and volumes by 1.5% on average. Its competing phases and elements may have used any of our builds. Put on one zero, their energies agreed within 0.13 meV per atom in nine of ten, but about one magnetic run in fifty ended in another state."}, "notes": ["The values with spin–orbit coupling rest on a further run, with no atom moved. All the others leave it out.", "The hull is built from a list of measured and predicted phases of these elements, in the same method. Most of those were relaxed by a learned potential and then loosely by DFT, which in a few left the potential's cell as it was.", "In our tests the cohesive energies of 22 transition metals missed by 0.4 eV per atom on average, and a compound carries its elements' errors in proportion.", "The states at the Fermi level are averaged over about 0.1 eV.", "The formation energy is relative to ω-Zr (lower in r²SCAN than its usual form), bcc Ta and hcp Zn.", "Our list of phases has no other structure of this formula, so none was compared."], "structure": {"cell": {"a": 3.121, "b": 3.729, "c": 6.692}, "sites": [["Zr", "2q", 0, 0, 0.2564], ["Ta", "1f", 0.5, 0.5, 0], ["Zn", "1h", 0.5, 0.5, 0.5]], "relaxed_in": "r²SCAN", "before_relaxation": {"source": "a calculated one from the Alexandria database", "space_group": "Pmmm", "cell": {"a": 3.12, "b": 3.754, "c": 6.729}, "sites": [["Zr", "2q", 0, 0, 0.2559], ["Ta", "1f", 0.5, 0.5, 0], ["Zn", "1h", 0.5, 0.5, 0.5]]}}, "values": {"formation_energy_eV_per_atom": -0.082, "energy_above_hull_meV_per_atom": 81, "cohesive_energy_eV_per_atom": 5.28, "band_gap_eV": 0.0, "states_at_fermi_level_per_eV_per_atom": 0.85, "unenhanced_sommerfeld_coefficient_mJ_per_K2_per_mol_of_atoms": 2.01, "density_g_per_cm3": 9.14, "volume_Å3_per_atom": 19.47, "magnetic_order": "none", "formation_energy_with_spin_orbit_eV_per_atom": -0.083, "band_gap_with_spin_orbit_eV": 0.0, "states_at_fermi_level_with_spin_orbit_per_eV_per_atom": 0.85, "dimensions_of_bonding": 3, "is_polar": false, "nearest_neighbours_Å": {"Zr–Zn": 2.93, "Zr–Ta": 2.98}, "neighbours": {"Zr": "4 Zn at 2.93 Å, 4 Ta at 2.98 Å and 6 Zr at 3.12 to 3.73 Å", "Ta": "8 Zr at 2.98 Å, 2 Ta at 3.12 Å and 2 Zn at 3.35 Å", "Zn": "8 Zr at 2.93 Å, 2 Zn at 3.12 Å and 2 Ta at 3.35 Å"}, "lowest_mixture_of_other_formulas": [{"formula": "ZrZn", "space_group": "Pm-3m", "share_of_atoms": 0.5, "formation_energy_eV_per_atom": -0.322, "structure_is_from": "the Materials Project"}, {"formula": "Ta", "space_group": "P-42_1m", "share_of_atoms": 0.25, "formation_energy_eV_per_atom": -0.01, "lies_below_the_elements_reference": true, "structure_is_from": "the Materials Project"}, {"formula": "Zr", "share_of_atoms": 0.25}], "energy_above_that_mixture_meV_per_atom": 81}, "notes_on_the_results": {"notes": ["DFT reaches this structure both by itself and after a learned potential has taken the relaxation's first steps. No distortion of lower symmetry was looked for, except any that an order of spins or orbitals brings, so the crystal may be unstable against one.", "No lower state came from starting with parallel or opposed spins."]}, "run_times": {"relaxation_and_ground_state": ["The learned potential PET-MAD, first guess at the structure, which DFT may not use (4 atoms): 15 s on 4 vCPUs (AMD EPYC).", "r²SCAN single point, 21 runs: from 8 s (4 atoms, 120 k-points, spin-polarised) to 29 s (8 atoms, 216 k-points, spin-polarised, light settings) on 4 vCPUs (Intel Xeon), summing to 5.8 min.", "r²SCAN relaxation, 3 runs (4 atoms): from 8 s (180 k-points, 4 steps) to 23 s (448 k-points, 9 steps) on 4 vCPUs (Intel Xeon), summing to 44 s.", "r²SCAN relaxation (4 atoms, 2,730 k-points, 6 steps): 26 s on 16 vCPUs (AMD EPYC).", "r²SCAN single point with band energies (4 atoms, 576 k-points, bands at 446 k-points): 19 s on 4 vCPUs (Intel Xeon).", "r²SCAN single point with density of states (4 atoms, 1,944 k-points): 35 s on 4 vCPUs (Intel Xeon).", "r²SCAN+SOC single point with density of states (4 atoms, 1,944 k-points): 44 s on 16 vCPUs (Intel Xeon).", "Together these used 49 vCPU-minutes."]}}